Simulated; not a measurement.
{"formula": "Ba2MgH6", "space_group": "P-3m1", "property": "elastic stiffness", "method": {"name": "r²SCAN, from the stresses under strains of about 1% with the atoms relaxed, at 0 K", "program": "dft", "known_error": "In our tests of r²SCAN on semiconductors and insulators without moments, the bulk modulus was typically 6% from the measured one (167 crystals), and the shear modulus 4%, mostly too high (57)."}, "notes": ["The constants are the independent ones, in Voigt's notation, with x along a and y in the plane of a and b.", "The first three moduli are a polycrystal's, as Hill's means of Reuss's and Voigt's bounds, and they give the sound speeds and the Debye temperature. The hydrostatic bulk modulus is a single crystal's, in the limit of zero pressure. The minimum conductivity is Cahill's estimate of what vibrations alone would carry in the same solid fully disordered, at high temperature, and isn't the crystal's.", "An elastically stable crystal can still have unstable vibrations.", "The remaining notes are on the crystal's structure and ground state.", "The gap in r²SCAN is typically 20 to 30% too narrow, by our tests."], "structure": {"cell": {"a": 5.694, "c": 4.519}, "sites": [["Ba", "2d", "1/3", "2/3", 0.2672], ["Mg", "1a", 0, 0, 0], ["H", "6i", 0.171, 0.829, 0.7751]], "relaxed_in": "r²SCAN", "starting_structure": "a calculated one from the Materials Project"}, "values": {"bulk_modulus_GPa": 40.1, "shear_modulus_GPa": 32.9, "young_modulus_GPa": 77.5, "poisson_ratio": 0.18, "elastically_stable": true, "elastic_constants_GPa": {"C11": 88.3, "C12": 14.7, "C13": 19.4, "C33": 77.2, "C44": 32.6, "C14": -8.2}, "density_g_per_cm3": 3.99, "hydrostatic_bulk_modulus_GPa": 40.1, "bulk_modulus_bounds_GPa": [40.1, 40.1], "shear_modulus_bounds_GPa": [32.1, 33.8], "universal_anisotropy_index": 0.26, "bulk_over_shear_modulus": 1.22, "young_moduli_along_x_y_z_GPa": [79.6, 79.6, 69.9], "linear_compressibilities_along_x_y_z_per_TPa": [8.03, 8.03, 8.92], "longitudinal_sound_speed_km_per_s": 4.59, "transverse_sound_speed_km_per_s": 2.87, "mean_sound_speed_km_per_s": 3.16, "debye_temperature_K": 390, "minimum_lattice_thermal_conductivity_W_per_m_K": 0.98}, "ground_state": {"method": "r²SCAN", "program": "dft", "energy_above_hull_meV_per_atom": 0, "magnetic_order": "none"}, "run_times": {"this_property": ["r²SCAN relaxation in a fixed cell for the elastic constants, 3 runs (9 atoms, 175 k-points, 3 steps): 5 to 9 s each on 16 vCPUs (AMD EPYC), summing to 22 s.", "r²SCAN relaxation in a fixed cell for the elastic constants (9 atoms, 175 k-points, 3 steps): 14 s on 4 vCPUs (Intel Xeon 6975P-C).", "Together these used 6.8 vCPU-minutes."]}}